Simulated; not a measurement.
{"formula": "BaWO4", "space_group": "I4_1/a", "property": "core-level shift in X-ray photoemission", "of": {"line": "W 4f", "reference": "tungsten, in space group 229"}, "method": {"name": "r²SCAN without spin–orbit coupling, with a core electron taken out of one atom in a supercell of 72 atoms, and the valence electrons relaxed (ΔSCF). Our own script subtracts the reference crystal's result", "program": "VASP 6.6.1, with our DFT code and pydefect 0.10.1 for a charged supercell's images", "known_error": "In our tests on 16 lines of oxides with a gap, 11 shifts were 0.4 to 1.5 eV above the measured ones, by 1.1 on average, and the others, which were Ti's and those of the narrow-gap Bi₂O₂Se, were up to 0.8 below them."}, "notes": ["The hole leaves the supercell charged. The screening part includes a correction of +0.59 eV for its periodic images, with the electrons' permittivity of 3.3 that our DFT code gives in r²SCAN.", "Counted from the valence band's top, as the known error's measurements of such crystals are too, a shift tells as much of that top as of the atom's charge. Counted from the Fermi level, as most spectra are, the line would lie higher by up to that top's real distance from the conduction band. The top is r²SCAN's, whose error differs between kinds of state, so a small shift between two crystals with unlike tops may be the functional's.", "A positive shift is a higher binding energy than the reference's. The initial-state part is from the level's depth in the ground state, and the screening part is positive where the hole is screened less well than in the reference. Satellites, vibrations and surfaces are left out.", "The level's depth is from the crystal's own cell, and the screening part from two runs of the supercell with the same settings, with the hole and without. There the hole's atom is a species of its own, and the others may have softer PAW files.", "The reference was calculated at its measured structure.", "The remaining notes are on the crystal's structure and ground state.", "In a wide-gap oxide of Ti, V, Nb, Ta, Mo or W, the gap in r²SCAN is typically 0 to 15% below the measured edge of absorption, by our tests."], "structure": {"origin_choice": 2, "cell": {"a": 5.644, "c": 12.683}, "sites": [["Ba", "4a", 0, 0.25, 0.125], ["W", "4b", 0, 0.25, 0.625], ["O", "16f", 0.125, 0.0197, 0.7036]], "relaxed_in": "r²SCAN", "starting_structure": "a calculated one from the Materials Project"}, "values": {"binding_energy_from_the_valence_band_top_eV": 32.24, "binding_energy_shift_eV": 0.84, "initial_state_part_eV": -1.29, "screening_part_eV": 2.13, "counted_from": "the valence band's top", "reference_counted_from": "the Fermi level"}, "ground_state": {"method": "r²SCAN", "program": "our DFT code", "energy_above_hull_meV_per_atom": 0, "magnetic_order": "none"}, "notes_on_the_results": {"notes": ["The remaining notes are on the crystal's structure and ground state.", "The crystal's relaxation began in space group C2/c with 12 atoms in the primitive cell, and ended within 0.03 Å of the higher symmetry of space group I4_1/a."]}, "run_times": {"this_property": ["Our DFT code, r²SCAN DFPT permittivity and Born charges with their ground state (12 atoms, 45 k-points, 45-point k-mesh for the density and further k-points of its own for the field's response): 12 s on 16 vCPUs (AMD EPYC).", "pydefect, image-charge correction: 3 s on 4 vCPUs (AMD EPYC).", "Its runs, timed or not, include those on its reference."]}}